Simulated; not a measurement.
{"property": "core-level binding energies and their shifts (XPS)", "surface": "amorphous Si₃N₄ with 4.3 NH₂ and 4.3 NH per nm²", "species": "What this step leaves on the surface.", "step": "First ligand exchange, on amorphous Si₃N₄ with 4.3 NH₂ and 4.3 NH per nm²: SiMe₃(NMe₂) binds at N–H and loses NMe₂ as HNMe₂", "equation": "N–H* + SiMe₃(NMe₂) → N–SiMe₃* + HNMe₂", "notation": "A star marks what is bound to the surface. Me is methyl and NMe₂ is dimethylamido.", "molecules": ["SiMe₃(NMe₂), (dimethylamino)trimethylsilane (DMATMS)", "HNMe₂, dimethylamine"], "structure_from": "r²SCAN+rVV10 in our DFT code relaxed it, after a search with a learned potential. In that functional the step's energy is -0.55 eV, where a negative one is downhill. That doesn't show that the step occurs, and the product may have lower forms.", "series": ["Core levels after a step on several surfaces: SiMe₃(NMe₂) binds at X–H and loses NMe₂ as HNMe₂, changing the surface"], "slab": "The slab was cut from a glass that learned NEP potentials quenched from the melt, and that r²SCAN+rVV10 relaxed to zero stress. Its lower part is held, and the cut bonds there are capped with H. The learned PET-MAD-S 1.6 annealed both the glass and the slab's top, and r²SCAN+rVV10 then chose among several forms. Here its cell has 32 Si, 46 N, 36 H and 3 C in all, on 1.16 nm², which makes 0.86 of the added species per nm². This is one patch of 1.2 nm² of one glass, whose sites differ from each other and from other patches'. Its top has tetrahedra that share an edge, which may be unusually reactive. The clean face is metastable, as a rearranged form of a slab of 105 atoms lies about 2.9 eV lower in r²SCAN+rVV10.", "definition": "A binding energy is the energy that takes one electron out of that atom's core shell, with the other electrons relaxed and the nuclei held, as in the main line of an X-ray photoelectron spectrum (XPS). It counts from the clean face's vacuum level, with the substrate's own lines held where they are on the clean face, as spectra are aligned in practice. A measured spectrum counts from the sample's Fermi level, and so lies several eV lower, so it's the distances between the lines here, the substrate's included, that compare with one. A shift is this line less the other, so that a positive one is a higher binding energy. Its initial-state part is the change in the depth of the shell's Kohn–Sham level without a hole, and its final-state part is the rest, which is negative where the hole is better screened. Satellites, multiplets and vibrations are left out.", "method": "Plane-wave PAW DFT in VASP 6.6.1, in r²SCAN, HSE06 and PBEsol, all on that one structure, with a cutoff of 450 eV, real-space projectors, Gaussian smearing of 0.05 eV, the Γ point, and the Coulomb kernel cut off across the vacuum. The PAW files are Si_GW, N_GW, H and C. Each energy is the difference of two self-consistent total energies, with and without the hole (ΔSCF). The hole is spherical and has no spin, and the rest of the core is frozen. The runs have no spin. The electron leaves the slab. Our own classical correction turns the thin slab, with a hole in every cell, into a thick solid with one hole. It treats the hole as a charge in a layered dielectric (after Komsa and Pasquarello, Phys. Rev. Lett. 110, 095505, 2013), whose permittivity is the slab's own answer to a field in r²SCAN. With a hole the bands' fillings are held, with few or no empty bands, so VASP's warnings of too few bands and of their order are expected. The energy is minimised until a step gains under 3 meV, or for at most 16 steps (twice, if those still gain over 30), in PBEsol from the ground state's orbitals, and then in each other functional from the last one's. That aims at the state which grows out of the ground state, though where the hole pulls an empty level down, electrons can drift into it. Charges are Bader's, from critic2, and count the hole's own. They're only a rough guide to a shift, since a hole makes its atom's basin swell, and the border between two atoms of one element moves easily. So a species' gain of Bader electrons overstates what the hole draws from the slab, most of all where its atom is bonded to the surface. A bond here is a distance within about 0.4 Å of the sum of two covalent radii. For H that is 0.3 Å, so a line's fragment may be named without an H that bridges to the surface.", "scale": "The calculation gives only differences, so each functional is made to match one measured line of each element, which no shift depends on: Si 2p3/2 at 107.1 eV in SiH4 gas (our estimate from the 107.3 eV that Ozaki et al., 2016 give for Si 2p, which we take for the doublet's centre); C 1s at 290.84 eV in CH4 gas (as given by Wang and Chong, 2025); N 1s at 405.52 eV in NH3 gas (as given by Jana and Herbert, 2023).", "known_errors": "Our lab check was on OH, water and small molecules on oxides, half of them on TiO₂. r²SCAN missed 14 measured shifts between two lines of one element in one sample by 0.30 eV on average, or 11% of their mean size (HSE06 by 0.31 eV and PBEsol by 0.29 eV), and by 1.1 at most, and had the right sign in 14 of the 14 of 0.2 eV or more. It missed 4 distances between lines of unlike elements by 0.34 eV on average, or 0.16% (HSE06 by 0.26 eV and PBEsol by 0.53 eV), and by 0.5 at most. That met our own marks. It had no case like this one, with such a species on this sort of substrate, so these values' errors may be larger. On the molecules by which we chose the PAW files, r²SCAN's shifts differed on average from those of all-electron PySCF, whose whole core relaxes, by 0.18 eV for Si (7%; 6 molecules; 0.11 eV in the final-state part alone), 0.05 eV for C (1%; 10 molecules; 0.03 eV in the final-state part alone) and 0.04 eV for N (1%; 8 molecules; 0.02 eV in the final-state part alone). In tests on a few insulators and semiconductors, a line moved by 0.03 eV on average and 0.16 at most with the holes twice as far apart, at the same coverage (21 holes, in PBEsol); by 0.03 eV on average and 0.10 at most with a thicker slab (9 holes, in PBEsol); by 0.01 eV on average and 0.08 at most with a finer k-mesh (15 holes, in PBEsol); by 0.03 eV on average and 0.13 at most with a cutoff of 600 eV and exact projectors (9 holes, in r²SCAN). Between our thin slabs of one compound, the distance of the substrate's own lines from each other varies by up to about 0.4 eV (0.7 in SrTiO₃). No shift of a surface species from a free molecule was checked against measurements, and such a one also has the error of the face's vacuum level. The lines are for this coverage, and include the field of the species in the other cells. In three PBEsol tests outside metals, a quarter of the coverage moved a line by 0.14 to 0.37 eV, or 14 to 27% of the species' change to the vacuum level. A line also depends on its structure: bonds 0.02 Å shorter moved one molecule's Hf 4f by 0.22 eV.", "substrate": {"about": "Its own lines are of a hole on one atom near the clean slab's middle, which is only 5 Å under its outermost atoms, moved by their initial-state shifts to the mean of that element's atoms there.", "binding_energy_eV": {"Si 2p3/2": {"r²SCAN": 105.23, "HSE06": 105.27, "PBEsol": 105.11}, "N 1s": {"r²SCAN": 401.02, "HSE06": 401.07, "PBEsol": 401.17}}, "standard_deviation_of_those_atoms'_levels_in_r²SCAN_eV": {"Si": 0.29, "N": 0.36}, "electronic_permittivity_in_the_slab's_middle_in_r²SCAN": 4.1, "change_of_the_vacuum_level_from_the_clean_face's_in_r²SCAN_eV": 0.22}, "lines": [{"line": "Si 2p3/2", "atom": "Si1", "which_is": "Si in C3H9Si, bonded to 3 C, and to N of the surface", "atoms_like_it_with_itself": 1, "bond_lengths_ang": {"C": [1.87, 1.87, 1.88], "surface N": [1.72]}, "height_over_the_clean_face's_outermost_heavy_atom_ang": 0.7, "binding_energy_eV": {"r²SCAN": 104.49, "HSE06": 104.52, "PBEsol": 104.46}, "shifts": [{"from": "the substrate's own line", "eV": {"r²SCAN": -0.74, "HSE06": -0.75, "PBEsol": -0.65}, "initial-state_part_in_r²SCAN_eV": -1.1, "final-state_part_in_r²SCAN_eV": 0.36}, {"from": "free SiMe3(NMe2)'s Si bonded to N and 3 C", "eV": {"r²SCAN": -1.36, "HSE06": -1.36, "PBEsol": -1.4}, "initial-state_part_in_r²SCAN_eV": -0.33, "final-state_part_in_r²SCAN_eV": -1.03}], "in_r²SCAN": {"bader_charge_without_and_with_the_hole_e": [2.88, 2.23], "species'_gain_of_bader_electrons_with_the_hole": 0.3, "correction_for_the_hole's_images_already_included_eV": 2.7}}, {"line": "C 1s", "atom": "C2", "which_is": "C in C3H9Si, bonded to 3 H and Si", "atoms_like_it_with_itself": 3, "bond_lengths_ang": {"H": [1.09, 1.09, 1.09], "Si": [1.87]}, "height_over_the_clean_face's_outermost_heavy_atom_ang": 1.7, "binding_energy_eV": {"r²SCAN": 288.35, "HSE06": 288.38, "PBEsol": 288.37}, "shifts": [{"from": "free SiMe3(NMe2)'s C bonded to 3 H and Si", "eV": {"r²SCAN": -1.33, "HSE06": -1.32, "PBEsol": -1.37}, "initial-state_part_in_r²SCAN_eV": -0.4, "final-state_part_in_r²SCAN_eV": -0.93}], "in_r²SCAN": {"bader_charge_without_and_with_the_hole_e": [-0.71, -1.39], "species'_gain_of_bader_electrons_with_the_hole": 0.1, "range_of_the_like_atoms'_initial-state_shifts_from_this_one_eV": [-0.17, 0.02], "correction_for_the_hole's_images_already_included_eV": 2.84}}, {"line": "N 1s", "atom": "N3", "which_is": "surface N bonded to 2 Si, and to Si of the species", "atoms_like_it_with_itself": 1, "bond_lengths_ang": {"Si": [1.74, 1.76], "species Si": [1.72]}, "height_over_the_clean_face's_outermost_heavy_atom_ang": -1.0, "binding_energy_eV": {"r²SCAN": 400.82, "HSE06": 400.87, "PBEsol": 400.97}, "shifts": [{"from": "the substrate's own line", "eV": {"r²SCAN": -0.2, "HSE06": -0.2, "PBEsol": -0.2}, "initial-state_part_in_r²SCAN_eV": -0.19, "final-state_part_in_r²SCAN_eV": -0.01}], "in_r²SCAN": {"bader_charge_without_and_with_the_hole_e": [-2.31, -1.73], "correction_for_the_hole's_images_already_included_eV": 2.44}}], "agreement_of_the_functionals": {"shifts_whose_sign_they_agree_on": 4, "shifts_whose_sign_they_disagree_on": 0, "their_mean_span": "0.05 eV, or 5% of the shifts' mean size"}, "clean_face's_top_atoms'_binding_energies_in_r²SCAN_eV": ["N bonded to 2 H and Si, 1.0 Å deep: 402.50", "Si bonded to 4 N, 2.6 Å deep: 105.38", "N bonded to H and 2 Si, 2.2 Å deep: 401.38", "N bonded to 3 Si, 3.2 Å deep: 400.43", "N bonded to 3 Si, 3.0 Å deep: 401.13"], "structure": {"about": "In Å, with z along the outward normal. The atoms with lines are numbered, and the rest of the species and the slab's nearest atoms follow.", "cell_ang": [[10.728, 0.0, 0.0], [0.593, 10.854, 0.0], [0.0, 0.0, 22.0]], "atoms": ["Si1 0.00 0.00 0.00", "C2 1.56 0.31 0.99", "N3 0.40 0.02 -1.67", "C -1.30 1.29 0.37", "H -0.99 2.26 -0.02", "H -2.25 1.02 -0.11", "H -1.49 1.38 1.44", "C -0.74 -1.65 0.51", "H -1.27 -1.55 1.46", "H 0.01 -2.43 0.64", "H -1.45 -2.02 -0.23", "H 2.29 -0.49 0.81", "H 1.35 0.34 2.06", "H 2.03 1.25 0.70", "Si 1.67 0.63 -2.70", "Si -0.55 -0.15 -3.14", "H -3.29 1.98 -1.81", "H 0.59 -2.89 -1.50", "H 1.70 3.43 -0.01", "H -3.59 -0.96 -0.70", "N 0.51 0.95 -3.96", "N 1.00 3.79 -0.65", "H -2.26 -6.30 -1.01", "N -0.08 -1.67 -3.81", "N 0.87 -3.86 -1.57", "H -2.67 -3.41 -2.36", "H 1.71 -3.99 -1.02", "N 2.57 -0.73 -3.40", "N 2.47 2.09 -2.22", "N -2.23 0.15 -3.17", "N -2.45 -2.68 -3.03", "H 0.75 4.73 -0.38", "H -1.35 -4.94 -1.25", "N -3.21 2.52 -2.65", "N -4.17 -1.09 -1.52", "Si -3.27 -1.21 -3.00", "Si 1.50 -1.66 -4.45", "N -2.10 -5.51 -1.63"]}, "run_times": ["the ground state of a slab in VASP, in PBEsol and then r²SCAN and then HSE06, with its answer to a field (117 atoms): 887 s on 16 vCPUs (Intel Xeon).", "a core hole of a slab in VASP, in PBEsol and then r²SCAN and then HSE06, 3 runs (117 atoms): 295 to 371 s each on 16 vCPUs (AMD EPYC, Intel Xeon)."]}